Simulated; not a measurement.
{"formula": "Mn3O2F6", "space_group": "Pc", "property": "electric field gradients and quadrupole couplings", "method": {"name": "r²SCAN+U (U = 1.7 eV on Mn)", "program": "dft", "known_error": "In our tests on 74 crystals, none a known magnet or with a U, 83 quadrupole couplings lay typically 10% from the measured ones, but small ones can be far off, and in four salts with nearly degenerate d orbitals Fe's Mössbauer splittings were mostly 1.6 to 3 times too large."}, "notes": ["The gradients are for atoms at rest. Vzz is the tensor's principal value of largest size. A coupling is the size of eQVzz/h, for the isotope's tabulated quadrupole moment Q (Stone, IAEA, INDC(NDS)-0833, 2021). A site's number counts its element's sites in the structure's order.", "The gradients are those of the magnetic state, whose order, uneven filling of the orbitals or slight distortion can give a site a gradient or an asymmetry that the structure's symmetry forbids. Where it makes a site's atoms differ, the largest is given. An NQR line leaves out the hyperfine field of that order, which would split it.", "The remaining notes are on the crystal's structure and ground state.", "r²SCAN+U can choose the wrong magnetic order, or give one to a crystal that really has none.", "With a U, an order of the d orbitals can distort a crystal far more than it really does."], "caution": "Some of these results are doubtful; see the notes after them.", "structure": {"cell": {"a": 5.407, "b": 4.7, "c": 9.869, "beta": 95.06}, "sites": [["Mn", "2a", 0, 0.2232, 0], ["Mn", "2a", 0.227, 0.2334, 0.7448], ["Mn", "2a", 0.4786, 0.2733, 0.4905], ["O", "2a", 0.2098, 0.0679, 0.5664], ["O", "2a", 0.2505, 0.4081, 0.9173], ["F", "2a", 0.0424, 0.4159, 0.1604], ["F", "2a", 0.4394, 0.0976, 0.3254], ["F", "2a", 0.5147, 0.4213, 0.6652], ["F", "2a", 0.73, 0.0267, 0.0593], ["F", "2a", 0.7641, 0.4907, 0.437], ["F", "2a", 0.9481, 0.0529, 0.829]], "relaxed_in": "r²SCAN+U (U = 1.7 eV on Mn)", "starting_structure": "a calculated one from the Materials Project"}, "values": {"sites": {"Mn1": {"Vzz_1e21_V_per_m2": -3.31, "asymmetry": 0.99, "isotope": "55Mn", "quadrupole_coupling_size_MHz": 26.5, "highest_NQR_line_MHz": 7.01}, "Mn2": {"Vzz_1e21_V_per_m2": 3.95, "asymmetry": 0.36, "Vzz_axis": "at 44° to its shortest bond (to O)", "isotope": "55Mn", "quadrupole_coupling_size_MHz": 31.5, "highest_NQR_line_MHz": 9.22}, "Mn3": {"Vzz_1e21_V_per_m2": 6.33, "asymmetry": 0.82, "Vzz_axis": "towards a neighbouring F", "isotope": "55Mn", "quadrupole_coupling_size_MHz": 50.5, "highest_NQR_line_MHz": 13.8}, "O1": {"Vzz_1e21_V_per_m2": -11.9, "asymmetry": 0.58, "isotope": "17O", "quadrupole_coupling_size_MHz": 7.35, "highest_NQR_line_MHz": 2.08}, "O2": {"Vzz_1e21_V_per_m2": -12.2, "asymmetry": 0.17, "isotope": "17O", "quadrupole_coupling_size_MHz": 7.58, "highest_NQR_line_MHz": 2.26}, "F1": {"Vzz_1e21_V_per_m2": 15.3, "asymmetry": 0.19}, "F2": {"Vzz_1e21_V_per_m2": 13.8, "asymmetry": 0.23}, "F3": {"Vzz_1e21_V_per_m2": -9.34, "asymmetry": 0.94}, "F4": {"Vzz_1e21_V_per_m2": 13.5, "asymmetry": 0.23}, "F5": {"Vzz_1e21_V_per_m2": 14.8, "asymmetry": 0.19}, "F6": {"Vzz_1e21_V_per_m2": -9.86, "asymmetry": 0.86}}}, "ground_state": {"method": "r²SCAN+U", "program": "dft", "energy_above_hull_meV_per_atom": 63, "magnetic_order": "ferromagnetic", "kind_of_order_is_decided_in_this_method": false}, "notes_on_the_results": {"notes": ["By Löwdin's projections, Mn1's d orbitals hold 4.83 electrons, and dxy + dx²−y² − (dxz + dyz)/2 − dz² is −0.08, with z along the axis of Vzz; Mn2's d orbitals hold 4.95 electrons, and dxy + dx²−y² − (dxz + dyz)/2 − dz² is +0.19, with z along the axis of Vzz; Mn3's d orbitals hold 4.87 electrons, and dxy + dx²−y² − (dxz + dyz)/2 − dz² is +0.40, with z along the axis of Vzz. These counts move charge from anions to cations, so they compare only between sites with like neighbours, and to about 0.03 electron. A positive imbalance makes Vzz more positive, but uneven p orbitals, which aren't counted, often outweigh it.", "At O1, O2, F1, F2, F3, F4, F5 and F6, a coarser mesh of k-points may change the gradient by up to a quarter, or by 0.04 × 10²¹ V/m² where it is small.", "Where the asymmetry is near 1, Vzz's sign and axis say little.", "The remaining notes are on the crystal's structure and ground state.", "The crystal's relaxation began in space group P2_1/c with 22 atoms in the primitive cell, and didn't keep that symmetry.", "The gap depends on the magnetic order: on the k-points of the final runs in r²SCAN+U, an order with opposed spins at +5.8 meV per Mn has a gap of about 0.7 eV, where the given order has none.", "The electrons with a U may settle in several states, and this is the lowest that a search found in this cell.", "The crystal comes out as a metal with its U, which suits insulators: a U favours moments, and an order of charges or orbitals that would open a gap can be missed."]}, "run_times": {"this_property": ["r²SCAN+U single point with electric field gradients, 2 runs (22 atoms, spin-polarised): 3.5 min (360 k-points) and 6.8 min (800 k-points) on 16 vCPUs (Intel Xeon).", "r²SCAN+U single point (22 atoms, 360 k-points, spin-polarised): 2.8 min on 16 vCPUs (Intel Xeon).", "Together these used 3.5 vCPU-hours."]}}